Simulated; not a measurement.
{"formula": "CaRhBi2", "space_group": "Cmcm", "property": "plasma frequency and Fermi velocity", "method": {"name": "r²SCAN+rVV10", "program": "The DFT code and BoltzTraP2 26.3.1", "known_error": "In our tests on 28 metals, its plasma frequencies missed the measured ones by 13% in the median and were mostly too high, most of all in the magnets Fe and FeSn, at 1.7 and 2.6 times the measured."}, "notes": ["BoltzTraP2 interpolated the bands from 460 irreducible k-points. The sums over the Fermi surface are at 300 K, without spin–orbit coupling. The plasma frequency is Drude's, unscreened. All electrons are taken to have one mean free path λ, which isn't calculated. Correlations that make electrons heavier are left out."], "caution": "The crystal's structure or ground state is in some doubt; see the notes after the results.", "values": {"plasma_frequency_eV": 3.47, "rms_fermi_velocity_1e5_m_per_s": 6.36, "resistivity_times_mean_free_path_1e-16_ohm_m2": 27.0, "lowest_plasma_frequency_eV": 2.41, "highest_plasma_frequency_eV": 4.86, "resistivity_times_mean_free_path_along_best_axis_1e-16_ohm_m2": 14.2, "resistivity_times_mean_free_path_along_worst_axis_1e-16_ohm_m2": 53.3}, "structure": {"cell": {"a": 4.296, "b": 11.51, "c": 7.98}, "sites": [["Ca", "4c", 0, 0.0717, 0.25], ["Rh", "4c", 0, 0.7992, 0.25], ["Bi", "8f", 0, 0.3577, 0.0406]], "relaxed_in": "r²SCAN+rVV10", "starting_structure": "a calculated one from the Alexandria database"}, "ground_state": {"method": "r²SCAN+rVV10", "program": "dft", "energy_above_hull_meV_per_atom": 55, "magnetic_order": "none"}, "notes_on_the_results": {"notes": ["The plasma frequency is 4.86 eV along c, 2.61 along a and 2.41 along b, with a root mean square of 3.47. On their own k-mesh, these sums have 0.28 states per eV and atom at the Fermi level.", "The resistivity times λ is 14.2 × 10⁻¹⁶ Ω m² along c, 45.3 along a and 53.3 along b, with a harmonic mean of 27.0.", "The remaining notes are on the crystal's structure and ground state.", "Another structure of this formula, one from Alexandria in space group P4/nmm, lies 22 meV per atom below the crystal."]}, "run_times": {"this_property": ["r²SCAN+rVV10 single point with band energies, 5 runs (8 atoms, 240 k-points): from 8 s (bands at 83 k-points) to 15 s (bands at 320 k-points) on 16 vCPUs (AMD EPYC), summing to 60 s.", "BoltzTraP2, band interpolation and Boltzmann transport, 3 runs (8 atoms, 6 bands): from 6 s (83 irreducible k-points) to 7 s (201 irreducible k-points) on 4 vCPUs (AMD EPYC), summing to 19 s.", "Together these used 17 vCPU-minutes."]}}